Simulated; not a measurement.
{"formula": "MoMnInC", "space_group": "P-3m1", "property": "plasma frequency and Fermi velocity", "method": {"name": "r²SCAN", "program": "The DFT code and BoltzTraP2 26.3.1", "known_error": "In our tests on 28 metals, its plasma frequencies missed the measured ones by 13% in the median and were mostly too high, most of all in the magnets Fe and FeSn, at 1.7 and 2.6 times the measured."}, "notes": ["BoltzTraP2 interpolated the bands from 181 irreducible k-points. The sums over the Fermi surface are at 300 K, without spin–orbit coupling. The plasma frequency is Drude's, unscreened. All electrons are taken to have one mean free path λ, which isn't calculated. Correlations that make electrons heavier are left out.", "These are the figures of the magnetic order that is given, and can change much with that order.", "The remaining notes are on the crystal's structure and ground state.", "r²SCAN can give a metal moments that are too large, or that the real one lacks, and can choose the wrong order."], "caution": "The crystal's structure or ground state is in some doubt; see the notes after the results.", "structure": {"cell": {"a": 3.066, "c": 13.487}, "sites": [["Mo", "2d", "1/3", "2/3", 0.0857], ["Mn", "2d", "1/3", "2/3", 0.4287], ["In", "2d", "1/3", "2/3", 0.7399], ["C", "1a", 0, 0, 0], ["C", "1b", 0, 0, 0.5]], "relaxed_in": "r²SCAN", "starting_structure": "a calculated one from the Open Quantum Materials Database"}, "values": {"plasma_frequency_eV": 3.67, "rms_fermi_velocity_1e5_m_per_s": 4.85, "resistivity_times_mean_free_path_1e-16_ohm_m2": 18.5, "lowest_plasma_frequency_eV": 1.72, "highest_plasma_frequency_eV": 4.33, "resistivity_times_mean_free_path_along_best_axis_1e-16_ohm_m2": 13.3, "resistivity_times_mean_free_path_along_worst_axis_1e-16_ohm_m2": 81.4, "spin_polarisation_of_current_percent": -1}, "ground_state": {"method": "r²SCAN", "program": "dft", "energy_above_hull_meV_per_atom": 75, "magnetic_order": "ferromagnetic", "kind_of_order_is_decided_in_this_method": false}, "notes_on_the_results": {"notes": ["The plasma frequency is 4.33 eV in the ab plane and 1.72 along c, with a root mean square of 3.67.", "The resistivity times λ is 13.3 × 10⁻¹⁶ Ω m² in the ab plane and 81.4 along c, with a harmonic mean of 18.5.", "The mean plasma frequency is 2.58 eV for the majority spin and 2.61 eV for the minority spin, which add in squares. In these sums the two spins have 0.12 and 0.18 states per eV and atom, with root-mean-square velocities of 5.41 and 4.45 × 10⁵ m/s. With one relaxation time, the current's spin polarisation is 1%, in favour of the minority spin.", "The remaining notes are on the crystal's structure and ground state.", "The magnetic order is undecided, since the lowest states are too close to rank with confidence."]}, "run_times": {"this_property": ["r²SCAN single point with band energies, 3 runs (8 atoms, 972 k-points, spin-polarised): from 11 s (bands at 100 k-points) to 30 s (bands at 320 k-points) on 16 vCPUs (AMD EPYC), summing to 57 s.", "BoltzTraP2, band interpolation and Boltzmann transport, 2 runs (8 atoms, 9 bands): 6 s (100 irreducible k-points) and 7 s (181 irreducible k-points) on 4 vCPUs (AMD EPYC).", "Together these used 16 vCPU-minutes."]}}